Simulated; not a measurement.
{"formula": "La5Sn3", "space_group": "P6_3/mcm", "property": "relaxed structure and formation energy", "method": {"name": "r²SCAN", "program": "dft", "known_error": "On alloys and other crystals with few anions or none in our tests, it missed measured formation enthalpies by 0.05 eV per atom and volumes by 1.5% on average. Its competing phases and elements may have used one too. Put on one zero, their energies agreed within 0.13 meV per atom in nine of ten, but about one magnetic run in fifty ended in another state."}, "notes": ["A learned potential took the relaxation's first steps, and DFT finished it. No distortion of lower symmetry was looked for, except any that an order of spins or orbitals brings, so the crystal may be unstable against one.", "The values with spin–orbit coupling rest on a further run, with no atom moved and the spins started along c. All the others leave it out.", "The hull is built from a list of measured and predicted phases of these elements, in the same method. Most of those were relaxed by a learned potential and then loosely by DFT, which in a few left the potential's cell as it was.", "The states at the Fermi level are averaged over about 0.1 eV.", "A label such as La1 counts that element's sites, in the structure's order.", "The formation energy is relative to double hcp La and grey Sn.", "r²SCAN puts grey tin, the reference for Sn, about 0.1 eV per atom too far below white tin, the metal (against the real difference in Mehl et al., arXiv:2010.07168). So a metal's formation energy can be about 0.1 eV too high for each Sn atom, as our fit to measured intermetallics also finds, with a wide scatter. That changes its energy above the hull only where elemental Sn is a competing phase.", "r²SCAN can give a metal moments that are too large, or that the real one lacks, and can choose the wrong order."], "structure": {"cell": {"a": 9.624, "c": 6.936}, "sites": [["La", "4d", "1/3", "2/3", 0], ["La", "6g", 0.2619, 0, 0.25], ["Sn", "6g", 0.6167, 0, 0.25]], "relaxed_in": "r²SCAN", "before_relaxation": {"source": "a calculated one from the Materials Project", "space_group": "P6_3/mcm", "cell": {"a": 9.612, "c": 6.955}, "sites": [["La", "4d", "1/3", "2/3", 0], ["La", "6g", 0.262, 0, 0.25], ["Sn", "6g", 0.6165, 0, 0.25]]}}, "values": {"formation_energy_eV_per_atom": -0.832, "energy_above_hull_meV_per_atom": 0, "cohesive_energy_eV_per_atom": 4.51, "band_gap_eV": 0.0, "states_at_fermi_level_per_eV_per_atom": 0.57, "unenhanced_sommerfeld_coefficient_mJ_per_K2_per_mol_of_atoms": 1.33, "density_g_per_cm3": 6.27, "volume_Å3_per_atom": 34.77, "magnetic_order": "ferromagnetic", "kind_of_order_is_decided_in_this_method": true, "net_moment_μB_per_formula_unit": 2.9, "formation_energy_with_spin_orbit_eV_per_atom": -0.835, "band_gap_with_spin_orbit_eV": 0.0, "states_at_fermi_level_with_spin_orbit_per_eV_per_atom": 0.57, "dimensions_of_bonding": 3, "is_polar": false, "nearest_neighbours_Å": {"La–Sn": 3.27}, "neighbours": {"La1": "6 Sn at 3.46 Å and 8 La (2 at 3.47 and 6 at 4.00 Å)", "La2": "5 Sn (2 at 3.27, 1 at 3.42 and 2 at 3.66 Å) and 4 La at 4.00 Å", "Sn": "9 La at 3.27 to 3.66 Å"}, "lowest_mixture_of_other_formulas": [{"formula": "La2Sn", "space_group": "Pnma", "share_of_atoms": 0.562, "formation_energy_eV_per_atom": -0.738, "structure_is_from": "Alexandria"}, {"formula": "La4Sn3", "space_group": "I-43d", "share_of_atoms": 0.438, "formation_energy_eV_per_atom": -0.931, "structure_is_by_analogy": true}], "energy_above_that_mixture_meV_per_atom": -10}, "notes_on_the_results": {"notes": ["Another structure of this formula, one from the Materials Project in space group I4/mcm, is level with the crystal, and its volume is about 4% smaller.", "The relaxed crystal is itself among the listed phases, one from the Materials Project, and the Materials Project or the COD lists a sample in its space group."]}, "run_times": {"relaxation_and_ground_state": ["r²SCAN single point, 2 runs (16 atoms): 19 s (96 k-points, light settings) and 38 s (36 k-points, spin-polarised) on 4 vCPUs (AMD EPYC).", "r²SCAN single point, 6 runs (spin-polarised): from 17 s to 64 s (both of those: 16 atoms, 96 k-points, light settings) on 16 vCPUs (AMD EPYC), summing to 3.9 min.", "r²SCAN relaxation, 4 runs (spin-polarised): from 37 s (16 atoms, 96 k-points, 5 steps) to 1.8 min (32 atoms, 48 k-points, 6 steps) on 16 vCPUs (AMD EPYC), summing to 5.3 min.", "r²SCAN single point, 3 runs (16 atoms, 96 k-points, spin-polarised, light settings): 48 s to 5.3 min each on 16 vCPUs (AMD EPYC), summing to 10 min.", "r²SCAN single point with band energies (16 atoms, 200 k-points, bands at 68 k-points, spin-polarised): 65 s on 16 vCPUs (AMD EPYC).", "r²SCAN single point with density of states (16 atoms, 45 k-points, 360-point k-mesh for the density of states, spin-polarised): 33 s on 16 vCPUs (AMD EPYC).", "r²SCAN+SOC single point with density of states (16 atoms, 45 k-points, 360-point k-mesh for the density of states): 6.3 min on 16 vCPUs (AMD EPYC).", "Together these used 7.4 vCPU-hours."]}}